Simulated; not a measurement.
{"formula": "IrAsS", "space_group": "Pmn2_1", "property": "relaxed structure and formation energy", "method": {"name": "r²SCAN", "program": "dft", "known_error": "On compounds other than oxides and halides in our tests, it missed measured formation enthalpies by 0.06 eV per atom and volumes by 1.6% on average. Its competing phases and elements may have used any of our builds. Put on one zero, their energies agreed within 0.13 meV per atom in nine of ten, but about one magnetic run in fifty ended in another state."}, "notes": ["A learned potential took the relaxation's first steps, and DFT finished it. No distortion of lower symmetry was looked for, except any that an order of spins or orbitals brings, so the crystal may be unstable against one.", "The values with spin–orbit coupling rest on a further run, with no atom moved. All the others leave it out.", "The hull is built from a list of measured and predicted phases of these elements, in the same method. Most of those were relaxed by a learned potential and then loosely by DFT, which in a few left the potential's cell as it was.", "In our tests the cohesive energies of 22 transition metals missed by 0.4 eV per atom on average, and a compound carries its elements' errors in proportion.", "The formation energy is relative to fcc Ir, black As (not its usual form) and orthorhombic S₈.", "The gap in r²SCAN is typically 20 to 30% too narrow, by our tests."], "structure": {"cell": {"a": 3.707, "b": 4.712, "c": 5.813}, "sites": [["Ir", "2a", 0, 0.246, 0], ["As", "2a", 0, 0.4565, 0.3793], ["S", "2a", 0, 0.0562, 0.6189]], "relaxed_in": "r²SCAN", "before_relaxation": {"source": "a calculated one from the Open Quantum Materials Database", "space_group": "Pmn2_1", "cell": {"a": 3.741, "b": 4.731, "c": 5.847}, "sites": [["Ir", "2a", 0, 0.2441, 0], ["As", "2a", 0, 0.4581, 0.379], ["S", "2a", 0, 0.0545, 0.6196]]}}, "values": {"formation_energy_eV_per_atom": -0.665, "energy_above_hull_meV_per_atom": 39, "cohesive_energy_eV_per_atom": 4.98, "band_gap_eV": 1.13, "gap_is_direct": false, "least_direct_gap_eV": 1.74, "density_g_per_cm3": 9.79, "volume_Å3_per_atom": 16.92, "magnetic_order": "none", "formation_energy_with_spin_orbit_eV_per_atom": -0.657, "band_gap_with_spin_orbit_eV": 1.05, "least_direct_gap_with_spin_orbit_eV": 1.64, "dimensions_of_bonding": 3, "is_polar": true, "nearest_neighbours_Å": {"As–S": 2.34, "Ir–S": 2.39}, "neighbours": {"Ir": "3 S (1 at 2.39 and 2 at 2.44 Å) and 3 As (1 at 2.42 and 2 at 2.43 Å) [IrS₃As₃ octahedron, angles 81 to 100°]", "As": "1 S at 2.34 Å and 3 Ir (1 at 2.42 and 2 at 2.43 Å)", "S": "1 As at 2.34 Å and 3 Ir (1 at 2.39 and 2 at 2.44 Å)"}, "shortest_distances_of_other_pairs_Å": {"Ir–Ir": 3.71}, "lowest_mixture_of_other_formulas": [{"formula": "IrAs2", "space_group": "P2_1/c", "share_of_atoms": 0.5, "formation_energy_eV_per_atom": -0.555, "structure_is_from": "the Materials Project"}, {"formula": "IrS2", "space_group": "Pnma", "share_of_atoms": 0.5, "formation_energy_eV_per_atom": -0.52, "structure_is_from": "the Materials Project"}], "energy_above_that_mixture_meV_per_atom": -127}, "measured": ["Measured on IrAsS (pyrite-type derivative): density 10.23 g/cm³ (298 K, X-ray density)."], "notes_on_the_results": {"notes": ["Through its 3 S, Ir shares corners with 6 Ir (Ir–S–Ir 99 to 119°). That count leaves out As.", "The crystal lies 39 meV per atom above another structure of this formula, one built by analogy with a form of IrSbS, in space group Pca2_1. That structure has a formation energy of −0.704 eV per atom and 16.4 Å³ per atom, and is listed with 12 atoms in its primitive cell. On its own mesh of k-points, that structure's gap is 1.7 eV in r²SCAN.", "The relaxed crystal is itself among the listed phases, one built by analogy.", "No moments survive from a start with parallel spins.", "The band gap is indirect, from a point near k = (0, 0.42, 0) to the zone-boundary point k = (0.5, 0, 0.5). The least direct gap lies at a point near k = (0.12, 0.48, 0). Here k is in the reciprocal axes of the conventional cell."]}, "run_times": {"relaxation_and_ground_state": ["The learned potential PET-MAD, first guess at the structure, which DFT may not use (6 atoms): 14 s on 4 vCPUs (AMD EPYC).", "r²SCAN single point, 3 runs (6 atoms): from 5 s (72 k-points) to 14 s (400 k-points) on 4 vCPUs (AMD EPYC), summing to 30 s.", "r²SCAN relaxation (6 atoms, 90 k-points, 6 steps): 12 s on 4 vCPUs (AMD EPYC).", "r²SCAN single point with band energies, 4 runs (6 atoms, 90 k-points): from 8 s (bands at 28 k-points) to 14 s (bands at 117 k-points) on 4 vCPUs (AMD EPYC), summing to 39 s.", "r²SCAN+SOC single point with band energies (6 atoms, 72 k-points, bands at 16 k-points): 15 s on 4 vCPUs (AMD EPYC).", "Together these used 7.3 vCPU-minutes."]}}